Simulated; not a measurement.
{"formula": "NbMn3Rh4", "space_group": "P4/mmm", "property": "optical response and colour of a metal", "method": {"name": "r²SCAN", "program": "dft", "known_error": "In our tests on 21 metals, its reflectance near 633 nm missed the measured one by 4 percentage points in the median, but by 19 to 28 in copper, TiN and AuAl₂, and in an earlier test by 38 in VN."}, "notes": ["The spectrum is that of independent particles, without local fields or spin–orbit coupling. The free electrons' damping isn't calculated, but taken as 0.1 eV. The transitions between bands are smeared by 0.1 eV, and their lifetimes, which would smooth peaks and dips, are left out.", "A reflectance is a flat surface's at normal incidence, and the colour is that of its mirror reflection in daylight. They and ε are means over polarisations. The film is free-standing and has that mean ε, and the sunlight is AM1.5G. The sphere is far smaller than the wavelength, and a value for a range is a mean over photon energy. The dip is the lowest clear local minimum from 390 to 750 nm, and its place is only rough.", "These are the figures of the magnetic order that is given, and can change much with that order. The plasma energy and colour can be far off if the moments are false.", "The lowest plasmon is taken as the first energy at which ε₁ rises through zero with an ε₂ under 2, or under 5 if that zero is sharp. The strongest peak of energy loss can lie far higher. Over 8 eV ε₁ often grazes zero, so the plasmon can be many eV wide, and another zero could have counted. Its energy hasn't been tested against measurement.", "The remaining notes are on the crystal's structure and ground state.", "r²SCAN can give a metal moments that are too large, or that the real one lacks, and can choose the wrong order.", "r²SCAN's large moments on Mn made several metals' volumes over 5% too large in our tests."], "structure": {"cell": {"a": 4.348, "c": 6.177}, "sites": [["Nb", "1a", 0, 0, 0], ["Mn", "1b", 0, 0, 0.5], ["Mn", "1c", 0.5, 0.5, 0], ["Mn", "1d", 0.5, 0.5, 0.5], ["Rh", "4i", 0, 0.5, 0.2494]], "relaxed_in": "r²SCAN", "starting_structure": "a calculated one from the Alexandria database"}, "values": {"unscreened_plasma_energy_of_free_electrons_eV": 2.91, "least_unscreened_plasma_energy_over_polarisations_eV": 2.19, "polarisation_of_plasmon_and_onset": "across c", "lowest_plasmon_eV": 9.54, "interband_onset_eV": null, "reflectance_percent": {"450 nm": 57, "550 nm": 54, "633 nm": 58, "650 nm": 59}, "permittivity_at_633_nm": {"ε1": 0.31, "ε2": 27}, "dip_in_reflectance": {"wavelength_nm": 550, "reflectance_percent": 54}, "interband_ε2": {"0.5 eV": 38, "0.75 eV": 33, "1 eV": 39, "1.25 eV": 44, "1.5 eV": 45, "2 eV": 26, "3 eV": 19, "5 eV": 12}, "colour_CIELAB": {"L*": 79, "a*": 2, "b*": -1, "C*": 2}, "sunlight_absorbed_by_an_opaque_piece_percent": 41, "daylight_through_a_10_nm_film_percent": 17, "width_of_hyperbolic_range_eV": 0.0, "absorption_of_a_small_sphere_in_water_um2_per_um3": {"400 to 700 nm": 11, "700 to 1350 nm": 3.0}, "mean_interband_ε2_from_800_to_2500_nm": 39}, "ground_state": {"method": "r²SCAN", "program": "dft", "energy_above_hull_meV_per_atom": 0, "magnetic_order": "ferromagnetic"}, "notes_on_the_results": {"notes": ["The free electrons' plasma energy is 2.91 eV (3.2 across c and 2.2 along c). The plasmon is given for light polarised across c, where the crystal conducts best. That polarisation's ε₁ first rises through zero at 0.53 eV, but with an ε₂ of 41 that is too damped to count as a plasmon. The lowest zero that is sharp, or has little loss, is the plasmon at 9.54 eV.", "Up to 8 eV, the mean ε₂ of the transitions between bands has a local peak of 48 at 1.4 eV. For light polarised across c, the ε₂ of the transitions between bands is already over 1 at 0.3 eV, the lowest energy that is looked at, so no onset is given. A clear window, in which it stays under 1 just above the plasmon, is looked for only where the plasmon lies under 5 eV.", "At 633 nm, by axis, ε is 2.0 + 25i across c and −3.0 + 31i along c. Depending on the polarisation, it reflects 56% across c and 62% along c, a contrast of 6 points.", "The absorption of a small sphere of it in water has no strong, clear peak between 0.5 and 5 eV, but rises to 45 μm² per μm³ by 5 eV. The sphere's plasmon needs ε₁ near −3.5 and a small ε₂.", "From 1.80 eV to 2.16 eV, ε₁ is negative for one polarisation and positive for another, and that is the widest of several such stretches. But to count as hyperbolic it has to be larger in size than ε₂ in both, and no such range is 0.05 eV wide. Within that stretch it comes nearest at 2.01 eV, where ε is 2.4 + 25i across c and −2.8 + 29i along c."]}, "run_times": {"this_property": ["r²SCAN single point with independent-particle optics (8 atoms, 720 k-points, 180-point k-mesh for the optics, 148 bands, k·p interpolation between the k-points, spin-polarised): 4.0 min on 4 vCPUs (Intel Xeon)."]}}